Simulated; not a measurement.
{"formula": "Au3Zn5", "space_group": "Cmmm", "property": "Mössbauer parameters", "of": {"nucleus": "197Au"}, "method": {"name": "r²SCAN", "program": "dft", "known_error": "Those of linear gold(I) were 11 to 38% too small, and those of square-planar gold(III) up to 1.9 mm/s off, most of all where the measured one is near zero."}, "notes": ["Spin–orbit coupling is left out, which can move the gradients at and beside Au. In our tests it moved some heavy elements' by next to nothing, and Bi's in Bi₂Se₃ by over half.", "The line was fitted to shifts from −1.47 to +2.45 mm/s, so one outside that range may be further off."], "caution": "Some of these results are doubtful; see the notes after them.", "values": {"sites": {"Au1": {"isomer_shift_mm_per_s": null, "quadrupole_splitting_mm_per_s": 0.16, "Vzz_1e21_V_per_m2": 1.43, "asymmetry": 0.71, "Vzz_axis": "along b"}, "Au2": {"isomer_shift_mm_per_s": null, "quadrupole_splitting_mm_per_s": 0.48, "Vzz_1e21_V_per_m2": 4.38, "asymmetry": 0.4, "Vzz_axis": "along a"}}}, "structure": {"cell": {"a": 7.338, "b": 8.195, "c": 4.077}, "sites": [["Au", "2a", 0, 0, 0], ["Au", "4j", 0, 0.2725, 0.5], ["Zn", "2b", 0.5, 0, 0], ["Zn", "4e", 0.25, 0.25, 0], ["Zn", "4h", 0.2359, 0, 0.5]], "relaxed_in": "r²SCAN", "starting_structure": "a calculated one from the Alexandria database"}, "ground_state": {"method": "r²SCAN", "program": "dft", "energy_above_hull_meV_per_atom": 35, "magnetic_order": "none"}, "notes_on_the_results": {"notes": ["The parameters are for atoms at rest. Velocities are for the γ ray of 77.3 keV. The splitting has the sign of eQVzz, for the ground level's tabulated quadrupole moment Q of +547 mb (Stone, IAEA, INDC(NDS)-0833, 2021). A site's number counts its element's sites in the structure's order.", "At Au1 the isomer shift comes out as +2.11 mm/s.", "At Au1, a coarser mesh of k-points changes the quadrupole splitting by 0.03 mm/s.", "At Au2 the isomer shift comes out as +2.60 mm/s.", "By Löwdin's projections in the DFT code, Au1's d orbitals hold 9.78 electrons, and dxy + dx²−y² − (dxz + dyz)/2 − dz² is −0.01, with z along the axis of Vzz; Au2's d orbitals hold 9.77 electrons, and dxy + dx²−y² − (dxz + dyz)/2 − dz² is 0.00, with z along the axis of Vzz. These counts move charge from anions to cations, so they compare only between sites with like neighbours, and to about 0.03 electron. A positive imbalance makes Vzz more positive, but uneven p orbitals, which aren't counted, often outweigh it.", "The isomer shift is against a source in Pt, from the density at the nucleus by a straight line that is fitted to the measured shifts of 12 sites. It misses those by nearly a fifth of their range, so the shift isn't given as a value.", "The remaining notes are on the crystal's structure and ground state.", "Another structure of this formula, one built by analogy with a form of Au₃Cd₅, in space group I4/mcm, lies 11 meV per atom below the crystal."]}, "run_times": {"this_property": ["r²SCAN single point with electric field gradients (8 atoms, 3,146 k-points): 1.8 min on 4 vCPUs (Intel Xeon).", "r²SCAN single point with electric field gradients on a coarser k-mesh as a check (8 atoms, 1,584 k-points): 50 s on 4 vCPUs (Intel Xeon).", "r²SCAN single point (8 atoms, 800 k-points): 53 s on 4 vCPUs (Intel Xeon).", "Together these used 14 vCPU-minutes."]}}